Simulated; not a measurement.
{"title": "On MgCl₂(10-14), one Mg atom takes 2 Me₂amd in exchange for the surface's halide", "sort": "ligand exchange", "process": "A model of a step in thermal atomic layer etching. Materials and reagents are varied systematically, so this pair needn't be a known or workable etch.", "surface": "MgCl₂(10-14). The reacting atom is one of the top Mg atoms, chosen for its low coordination. It starts with 5 Cl as neighbours, of which no Cl is terminal.", "notation": "Each energy is that of its equation's right side less the left, so it's negative where energy is released. What isn't in square brackets is a gas. Me₂amd is N,N'-dimethylacetamidinate.", "series": [{"series": "On chlorides, heavier halides and chlorinated surfaces, a metal atom takes 2 Me₂amd in exchange for the surface's halide", "what_changes": "the surface", "here": "MgCl₂(10-14)"}, {"series": "On the (10-14) face of a dichloride of the CdCl₂ type, a metal atom takes 2 Me₂amd in exchange for the surface's halide", "what_changes": "the compound", "here": "MgCl₂"}, {"series": "On MgCl₂(10-14), one Mg atom takes 2 of an anionic ligand in exchange for the surface's halide", "what_changes": "the ligand", "here": "Me₂amd"}, {"series": "On MgCl₂(10-14), one Mg atom takes one Me₂amd after another", "what_changes": "their number", "here": 2}, {"series": "On chlorides, heavier halides and chlorinated surfaces, a metal atom takes as many Me₂amd as its valence", "what_changes": "the surface", "here": "MgCl₂(10-14)"}], "method": {"slab": "The slab was cut from the crystal, at r²SCAN+rVV10's lattice, as a stoichiometric and nonpolar one whose ending the learned potential PET-MAD chose. Both its sides were relaxed in r²SCAN+rVV10 before its lowest atoms were held. For this record DFT relaxed all but the 18 held atoms of the slab's 72 (Mg₂₄Cl₄₈), in a periodic cell of 13.03 by 13.03 Å at 113° (1.56 nm²) that is 27.5 Å high.", "dft": "Plane-wave PAW DFT in our DFT code, with a cutoff of 570 eV (around which the plane waves fade out), the Γ point alone, Gaussian smearing of 0.02 eV and a dipole correction. Each gas is one molecule in a box, at the same cutoff. Structures were converged on r²SCAN+rVV10's own forces, to 0.03 eV/Å unless a doubt says otherwise, by our optimiser, in which a learned potential only chooses the next point. Each energy is then a single point with a search for lower electronic states, magnetic ones included. The values in HSE06-D3(BJ), rev-vdW-DF2, RPBE and ωB97M-V are such single points on r²SCAN+rVV10's structures, and not those methods' own minima or saddles. RPBE has no dispersion term, so can put a state that dispersion binds, as it does a large adsorbed molecule, far too high.", "search": "Each changed surface was searched with the potential PET-MAD-S 1.6, learned from r²SCAN without spin, with D3(BJ) added, in 144 to 480 relaxations from random starts, short hot dynamics, ligands placed anew and hops of anions. Only forms in which every ligand is whole and bonded to the reacting atom, and no other metal atom has moved by over 1.6 Å, were counted. Those counts include a deeper search, from new starts and with more moves of anions, for the surface with 2 Me₂amd on its Mg atom and 2 Cl fewer and the surface without its Mg atom and 2 Cl. The vacancy was also searched without the limit on moves, which gained 0.1 eV at most. Molecules' shapes and spins were searched with the learned potential OrbMol-v2. DFT relaxed the lowest one or few of each, and its own lowest is given. A lower form may exist.", "crystal": "The bulk crystal is MgCl₂ in the space group R-3m, relaxed in r²SCAN+rVV10, with a 7×7×7 mesh of k-points."}, "known_errors": ["This sort missed our check against the temperatures at which chlorosilanes and TiCl₄ begin to etch fluoride powders, which tests only an order. Over 17 cases, the energy of an atom's whole removal from one flat face in r²SCAN+rVV10 put 28 of 38 like pairs (74%) in the measured order, where the mark was 75% and chance gives 50%. Those cases rest on seven slabs, and no other ligand or sort of surface was tested.", "A search with twice the effort and another seed led DFT to a form of one of the changed surfaces over 0.1 eV lower in 11 of 46 repeated cases (by up to 1.33 eV). Those repeats were made without any deeper search. On halides, slabs with 1.5 to 2.1 times the atoms changed 12 cases' energies by 0.076 eV on average (2.1% of their mean size), and by at most 0.22. VASP, on the same structures and where it found the same total moments, changed 26 cases' energies by 0.035 eV on average (1.3% of their mean size), and by at most 0.18. A finer k-mesh changed 24 cases' energies by 0.007 eV on average (0.2% of their mean size), and by at most 0.08.", "With two or more ligands on the atom, one search alone can miss a far lower form. ", "Molecules and crystals passed our check of the changes between like cases, against measured or tabulated enthalpies, which include the vibrations that these energies lack. r²SCAN+rVV10's mean errors, with their shares of the enthalpies' mean size, were 0.17 eV (5%) for 19 sublimations of halides, 0.10 eV (9%) for 13 gaseous dimers and adducts, 0.31 eV (33%) for 9 gas reactions that each exchange two to four F for Cl (half of it from InF₃ alone) and 0.33 eV (35%) for 4 reactions that form gaseous acetylacetonates. In the first two groups its values mostly lie above the enthalpies. On r²SCAN+rVV10's structures the four shares were 4, 8, 50 and 52% in HSE06-D3(BJ); 11, 10, 39 and 46% in rev-vdW-DF2; 43, 42, 41 and 53% in RPBE; 4, 5, 35 and 24% in ωB97M-V.", "Energies are electronic ones, extrapolated to no smearing, with no zero-point, thermal or entropy terms and no spin–orbit coupling. They hold for this slab and coverage, and the slab's size wasn't varied for this case.", "These are differences between minima. No barrier was calculated, nor any decomposition of the ligands, and each gas is the one written molecule, though some would condense or form larger ones."], "values": [{"quantity": "energy to take up the last ligand from its acid", "definition": "[the surface with 1 Me₂amd on its Mg atom and 1 Cl fewer] + H(Me₂amd) → [the surface with 2 Me₂amd on its Mg atom and 2 Cl fewer] + HCl", "eV": {"r²SCAN+rVV10": 0.49, "HSE06-D3(BJ)": 0.53, "rev-vdW-DF2": 0.46, "RPBE": 1.21, "ωB97M-V": 0.42}, "agreement": "The 4 methods with dispersion agree on the sign, and span 0.11 eV, or 22% of r²SCAN+rVV10's value. RPBE, without dispersion, has the same sign as r²SCAN+rVV10."}, {"quantity": "energy for the atom to leave with its ligands", "definition": "[the surface with 2 Me₂amd on its Mg atom and 2 Cl fewer] → [the surface without its Mg atom and 2 Cl] + Mg(Me₂amd)₂", "eV": {"r²SCAN+rVV10": 3.06, "HSE06-D3(BJ)": 3.14, "rev-vdW-DF2": 2.79, "RPBE": 0.67, "ωB97M-V": 3.29}, "agreement": "The 4 methods with dispersion agree on the sign, and span 0.50 eV, or 16% of r²SCAN+rVV10's value. RPBE, without dispersion, has the same sign as r²SCAN+rVV10."}, {"quantity": "energy for the atom to leave as its plain halide", "definition": "[the starting surface] → [the surface without its Mg atom and 2 Cl] + MgCl₂", "eV": {"r²SCAN+rVV10": 3.39, "HSE06-D3(BJ)": 3.48, "rev-vdW-DF2": 3.07, "RPBE": 1.98, "ωB97M-V": 3.39}, "agreement": "The 4 methods with dispersion agree on the sign, and span 0.41 eV, or 12% of r²SCAN+rVV10's value. RPBE, without dispersion, has the same sign as r²SCAN+rVV10."}, {"quantity": "energy of the whole removal from this site", "definition": "[the starting surface] + 2 H(Me₂amd) → [the surface without its Mg atom and 2 Cl] + Mg(Me₂amd)₂ + 2 HCl", "eV": {"r²SCAN+rVV10": 3.96, "HSE06-D3(BJ)": 4.08, "rev-vdW-DF2": 3.62, "RPBE": 2.77, "ωB97M-V": 4.04}, "agreement": "The 4 methods with dispersion agree on the sign, and span 0.46 eV, or 12% of r²SCAN+rVV10's value. RPBE, without dispersion, has the same sign as r²SCAN+rVV10."}, {"quantity": "energy of the whole removal from the bulk crystal", "definition": "[one Mg atom's share of the bulk crystal] + 2 H(Me₂amd) → Mg(Me₂amd)₂ + 2 HCl", "eV": {"r²SCAN+rVV10": 3.28, "HSE06-D3(BJ)": 3.39, "rev-vdW-DF2": 2.97, "RPBE": 2.31, "ωB97M-V": 3.35}, "agreement": "The 4 methods with dispersion agree on the sign, and span 0.42 eV, or 13% of r²SCAN+rVV10's value. RPBE, without dispersion, has the same sign as r²SCAN+rVV10."}], "states": {"about": "All of these are r²SCAN+rVV10's, unless a key names another method. An atom's number is its place in the cell, and a bonded neighbour is any atom within about 1.3 times the sum of the covalent radii. A slab's gap and edges are those of the whole thin slab at its k-points, surface states and underside included, so they aren't the material's own. Where a molecule has no bound empty level, its LUMO is a state of its box. The dipole is the whole cell's, and is positive where its positive end is on top. Numbers differ from state to state. Positions are those of the reacting atom, its ligands and their bonded neighbours, or of the atoms around a vacancy, with the vacuum along +z.", "each": [{"state": "the starting surface", "formula": "Mg₂₄Cl₄₈", "bonded_neighbours_Å": {"Mg24": "Cl66 2.39, Cl61 2.39, Cl48 2.44, Cl58 2.56, Cl59 2.56"}, "bonds_that_tie_it_to_the_surface_Å": {"Mg24": [2.39, 2.39, 2.44, 2.56, 2.56]}, "bader_charges_e": {"Mg24": 1.74}, "gap_eV": {"r²SCAN+rVV10": 6.11, "HSE06-D3(BJ)": 6.69}, "band_edges_from_the_vacuum_eV": {"r²SCAN+rVV10": {"highest_filled": -7.84, "lowest_empty": -1.73}, "HSE06-D3(BJ)": {"highest_filled": -8.43, "lowest_empty": -1.74}}, "dipole_e_Å": 0.01, "positions_Å": "Mg24 9.83 1.74 13.87; Cl48 9.98 1.96 11.45; Cl58 9.31 4.24 13.98; Cl59 12.34 2.24 13.98; Cl61 10.53 -0.49 14.39; Cl66 7.51 1.51 14.39"}, {"state": "the surface with 1 Me₂amd on its Mg atom and 1 Cl fewer", "formula": "Mg₂₄C₄H₉N₂Cl₄₇", "other_starts_relaxed_by_dft_lie_higher_by_eV": [0.0, 0.0], "bonded_neighbours_Å": {"Mg24": "N72 2.08, N76 2.18, Cl65 2.48, Cl58 2.56, Cl48 2.57, Cl59 2.63, C74 2.51"}, "bonds_that_tie_it_to_the_surface_Å": {"Mg24": [2.48, 2.56, 2.57, 2.63]}, "ligands'_bonds_to_metal_atoms_Å": ["Me₂amd: N72–Mg24 2.08, C74–Mg24 2.51, N76–Mg15 2.12, N76–Mg24 2.18"], "rise_from_its_starting_place_Å": 0.41, "bader_charges_e": {"Mg24": 1.74, "N72": -1.38, "N76": -1.42, "sum over the ligands": -0.83}, "gap_eV": {"r²SCAN+rVV10": 4.62, "HSE06-D3(BJ)": 5.22}, "dipole_e_Å": 0.52}, {"state": "the surface with 2 Me₂amd on its Mg atom and 2 Cl fewer", "formula": "Mg₂₄C₈H₁₈N₄Cl₄₆", "other_starts_relaxed_by_dft_lie_higher_by_eV": [0.0, 0.2, 0.21], "bonded_neighbours_Å": {"Mg24": "N90 2.10, N71 2.19, N86 2.26, Cl59 2.53, Cl48 2.58, Cl58 2.70, C88 2.56"}, "bonds_that_tie_it_to_the_surface_Å": {"Mg24": [2.53, 2.58, 2.7]}, "ligands'_bonds_to_metal_atoms_Å": ["Me₂amd: N71–Mg15 2.15, N71–Mg24 2.19, C73–Mg15 2.46, N75–Mg15 2.09", "Me₂amd: N86–Mg23 2.15, N86–Mg24 2.26, C88–Mg24 2.56, N90–Mg24 2.10"], "rise_from_its_starting_place_Å": 0.53, "bader_charges_e": {"Mg24": 1.74, "N71": -1.41, "N75": -1.38, "N86": -1.4, "N90": -1.37, "sum over the ligands": -1.69}, "gap_eV": {"r²SCAN+rVV10": 4.29, "HSE06-D3(BJ)": 4.92}, "band_edges_from_the_vacuum_eV": {"r²SCAN+rVV10": {"highest_filled": -5.2, "lowest_empty": -0.91}, "HSE06-D3(BJ)": {"highest_filled": -5.77, "lowest_empty": -0.85}}, "dipole_e_Å": 0.8, "positions_Å": "Mg15 13.09 0.23 14.35; Mg23 7.18 3.94 14.07; Mg24 10.20 2.15 14.40; Cl48 10.06 2.08 11.83; Cl58 9.49 4.72 14.01; Cl59 12.63 2.75 14.07; N71 10.96 0.12 14.68; C72 10.10 -0.88 14.05; C73 11.28 -0.11 15.99; C74 10.36 -0.88 16.89; N75 12.47 0.31 16.35; C76 12.95 0.19 17.71; H77 10.53 -1.88 14.10; H78 9.09 -0.93 14.48; H79 9.99 -0.62 13.00; H80 10.58 -0.72 17.94; H81 9.32 -0.62 16.69; H82 10.47 -1.95 16.67; H83 13.13 -0.86 17.98; H84 12.26 0.61 18.44; H85 13.89 0.72 17.79; N86 7.98 2.09 14.81; C87 7.00 1.04 14.47; C88 8.32 2.15 16.14; C89 7.32 1.82 17.21; N90 9.56 2.49 16.37; C91 10.06 2.73 17.71; H92 6.90 1.00 13.38; H93 7.34 0.06 14.80; H94 6.00 1.21 14.88; H95 7.19 0.73 17.26; H96 7.63 2.17 18.18; H97 6.34 2.23 16.95; H98 9.97 1.85 18.35; H99 11.11 3.00 17.64; H100 9.54 3.56 18.20"}, {"state": "H(Me₂amd)", "formula": "C₄H₁₀N₂", "other_starts_relaxed_by_dft_lie_higher_by_eV": [0.05], "bonded_neighbours_Å": {"H1": "N2 1.00"}, "bader_charges_e": {"H1": 0.39, "N6": -1.24}}, {"state": "HCl", "formula": "HCl", "bonded_neighbours_Å": {"H1": "Cl2 1.28"}, "bader_charges_e": {"H1": 0.29, "Cl2": -0.29}}, {"state": "the surface without its Mg atom and 2 Cl", "formula": "Mg₂₃Cl₄₆", "bonded_neighbours_Å": {"Cl46": "Mg20 2.39, Mg17 2.39", "Cl63": "Mg23 2.30, Mg17 2.50", "Cl57": "Mg15 2.29, Mg20 2.50", "Mg17": "Cl46 2.39, Cl63 2.50, Cl49 2.51, Cl56 2.58, Cl44 2.59, Cl32 2.61", "Mg23": "Cl63 2.30, Cl62 2.34, Cl56 2.39, Cl54 2.40", "Mg15": "Cl57 2.29, Cl59 2.34, Cl47 2.39, Cl58 2.40", "Cl56": "Mg23 2.39, Mg14 2.50, Mg17 2.58", "Mg14": "Cl44 2.46, Cl31 2.47, Cl40 2.47, Cl56 2.50, Cl41 2.53, Cl54 2.54"}, "gap_eV": {"r²SCAN+rVV10": 5.61, "HSE06-D3(BJ)": 6.21}, "dipole_e_Å": 0.23, "positions_Å": "Mg14 6.40 6.47 11.41; Mg15 13.34 -0.01 13.90; Mg17 9.42 4.27 11.63; Mg23 6.79 4.21 13.86; Cl46 9.98 1.95 11.47; Cl56 6.86 4.01 11.48; Cl57 12.39 2.07 14.11; Cl63 9.07 4.16 14.10"}, {"state": "Mg(Me₂amd)₂", "formula": "MgC₈H₁₈N₄", "bonded_neighbours_Å": {"Mg1": "N17 2.05, N2 2.05, N21 2.05, N6 2.05, C19 2.43, C4 2.43"}, "bader_charges_e": {"Mg1": 1.72, "N2": -1.39, "N6": -1.39, "N17": -1.39, "N21": -1.39}, "homo_lumo_gap_eV": {"r²SCAN+rVV10": 4.22, "HSE06-D3(BJ)": 4.47}, "positions_Å": "Mg1 10.06 9.39 10.57; N2 10.17 9.03 12.58; C3 10.94 8.70 13.75; C4 8.86 9.24 12.68; C5 8.14 9.14 13.99; N6 8.25 9.54 11.53; C7 6.84 9.80 11.47; H8 10.90 9.47 14.53; H9 10.62 7.76 14.23; H10 11.98 8.57 13.47; H11 8.31 8.16 14.44; H12 7.07 9.31 13.90; H13 8.55 9.87 14.70; H14 6.57 10.03 10.44; H15 6.23 8.94 11.77; H16 6.53 10.66 12.08; N17 10.71 8.41 8.89; C18 10.81 7.21 8.10; C19 11.26 9.55 8.46; C20 11.99 9.62 7.15; N21 11.10 10.59 9.27; C22 11.62 11.89 8.94; H23 10.29 6.41 8.62; H24 10.36 7.31 7.11; H25 11.85 6.88 7.96; H26 12.78 8.86 7.12; H27 12.43 10.59 6.97; H28 11.31 9.38 6.33; H29 11.21 12.30 8.01; H30 11.37 12.59 9.74; H31 12.72 11.90 8.84"}, {"state": "MgCl₂", "formula": "MgCl₂", "bonded_neighbours_Å": {"Mg1": "Cl3 2.17, Cl2 2.17"}, "bader_charges_e": {"Mg1": 1.7, "Cl3": -0.85}}]}, "run_times": ["r²SCAN+rVV10 relaxation in our DFT code, with the learned potential PET-MAD choosing the steps, 10 runs (69 to 100 atoms): 32 to 125 s each on 16 vCPUs (AMD EPYC, Intel Xeon).", "r²SCAN+rVV10 single point in our DFT code, with a search for lower electronic states, 10 runs (69 to 100 atoms): 41 to 202 s each on 16 vCPUs (AMD EPYC, Intel Xeon).", "search for low forms with the learned potential PET-MAD and D3(BJ), 7 runs (69 to 100 atoms): 631 to 2,441 s each on 16 vCPUs (AMD EPYC, Intel Xeon).", "search for low forms with the learned potential PET-MAD and D3(BJ) (72 atoms): 711 s on 32 vCPUs (AMD EPYC).", "rev-vdW-DF2 single point in our DFT code, with a search for lower electronic states, 5 runs (69 to 100 atoms): 30 to 128 s each on 16 vCPUs (AMD EPYC, Intel Xeon).", "RPBE single point in our DFT code, with a search for lower electronic states, 5 runs (69 to 100 atoms): 20 to 49 s each on 16 vCPUs (AMD EPYC, Intel Xeon).", "HSE06-D3(BJ) single point in our DFT code, with a search for lower electronic states, 3 runs (69 to 72 atoms): 12 to 16 s each on one H200.", "ωB97M-V single point in our DFT code, with a search for lower electronic states, 3 runs (69 to 72 atoms): 26 to 29 s each on one H200.", "HSE06-D3(BJ) single point in our DFT code, with a search for lower electronic states (86 atoms): 283 s on 16 vCPUs (Intel Xeon).", "ωB97M-V single point in our DFT code, with a search for lower electronic states (86 atoms): 566 s on 16 vCPUs (AMD EPYC).", "HSE06-D3(BJ) single point in our DFT code, with a search for lower electronic states (100 atoms): 15 s on one H100.", "ωB97M-V single point in our DFT code, with a search for lower electronic states (100 atoms): 31 s on one H100.", "search for a molecule's low forms with the learned potential OrbMol-v2, 4 runs (2 to 31 atoms): 8 to 198 s each on 8 vCPUs (AMD EPYC).", "r²SCAN+rVV10 relaxation of a molecule in our DFT code, with the learned potential OrbMol-v2 choosing the steps, 5 runs (2 to 31 atoms): 13 to 68 s each on 16 vCPUs (AMD EPYC, Intel Xeon).", "r²SCAN+rVV10 single point of a molecule in our DFT code, with a search for lower electronic states, 4 runs (2 to 16 atoms): 36 to 47 s each on 8 vCPUs (AMD EPYC).", "rev-vdW-DF2 single point of a molecule in our DFT code, with a search for lower electronic states, 3 runs (2 to 16 atoms): 21 to 47 s each on 8 vCPUs (AMD EPYC).", "RPBE single point of a molecule in our DFT code, with a search for lower electronic states, 3 runs (2 to 16 atoms): 9 to 29 s each on 8 vCPUs (AMD EPYC).", "HSE06-D3(BJ) single point of a molecule in our DFT code, with a search for lower electronic states, 2 runs (16 to 31 atoms): 27 to 121 s each on 16 vCPUs (AMD EPYC, Intel Xeon).", "ωB97M-V single point of a molecule in our DFT code, with a search for lower electronic states, 2 runs (16 to 31 atoms): 129 to 244 s each on 16 vCPUs (AMD EPYC).", "HSE06-D3(BJ) single point of a molecule in our DFT code, with a search for lower electronic states, 2 runs (2 to 3 atoms): 17 to 25 s each on 8 vCPUs (AMD EPYC).", "ωB97M-V single point of a molecule in our DFT code, with a search for lower electronic states, 2 runs (2 to 3 atoms): 52 to 60 s each on 8 vCPUs (AMD EPYC).", "r²SCAN+rVV10 single point of a molecule in our DFT code, with a search for lower electronic states (31 atoms): 122 s on 16 vCPUs (Intel Xeon).", "rev-vdW-DF2 single point of a molecule in our DFT code, with a search for lower electronic states (31 atoms): 117 s on 16 vCPUs (Intel Xeon 6975P-C).", "RPBE single point of a molecule in our DFT code, with a search for lower electronic states (31 atoms): 44 s on 16 vCPUs (Intel Xeon).", "r²SCAN+rVV10 single point of the bulk crystal in our DFT code, with a search for lower electronic states (3 atoms): 4 s on 16 vCPUs (AMD EPYC).", "rev-vdW-DF2 single point of the bulk crystal in our DFT code, with a search for lower electronic states (3 atoms): 4 s on 16 vCPUs (AMD EPYC).", "RPBE single point of the bulk crystal in our DFT code, with a search for lower electronic states (3 atoms): 4 s on 16 vCPUs (AMD EPYC).", "HSE06-D3(BJ) single point of the bulk crystal in our DFT code, with a search for lower electronic states (3 atoms): 69 s on 16 vCPUs (AMD EPYC).", "ωB97M-V single point of the bulk crystal in our DFT code, with a search for lower electronic states (3 atoms): 16 s on one H200."]}